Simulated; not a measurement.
{"formula": "Ta3Cr3C", "space_group": "Fd-3m", "property": "surface energy and work function", "of": {"face": "(1 0 0)", "terminations": ["Ta, with 2 Cr at 0.24 Å beneath it as cut", "4 Ta, with Ta at 0.66 Å beneath it as cut"]}, "method": {"name": "r²SCAN on a slab", "program": "dft", "known_error": "In our r²SCAN tests, work functions were 0.2 eV too low on average and up to 0.7 (37 faces of 16 crystals), and five elements' mean surface energies within 21% of measurement; compounds' are untested."}, "notes": ["The slab has no spin, so any moment that Cr would take up at the face is left out.", "The surface stress is rough: in our test on one face of a metal, it went from 0.8 to 1.9 N/m with the mesh and the thickness.", "The cut breaks 30.5 Ta–Cr (2.78 to 2.92 Å), 18.3 Ta–Ta (3.01 to 3.12 Å), 12.2 Cr–Cr (2.45 to 2.55 Å) and 6.1 Ta–C (2.17 Å) bonds per nm², for the two new faces together.", "The slab's two sides differ, so its energy and stress are their means, and any pair of numbers is in the order of the terminations.", "The slab is bare and stoichiometric. A learned potential (PET-OMat) chose its cut and starting positions, from which r²SCAN relaxed it, with its middle held. A reconstruction may have been missed, and no other thickness was tried.", "The values leave out spin–orbit coupling.", "The remaining notes are on the crystal's structure and ground state.", "r²SCAN puts the magnetic metals Cr, Fe and Co too low in energy beside many of their compounds, so one that has been made can seem unstable, most of all where that element is among its competing phases."], "values": {"mean_surface_energy_J_per_m2": 3.83, "work_function_eV": [4.03, 3.9], "mean_tensile_surface_stress_averaged_over_directions_N_per_m": 2.8, "outer_atoms_move_out_from_slab_middle_A": [{"Ta": -0.14}, {"Ta": -0.22}]}, "structure": {"origin_choice": 2, "cell": {"a": 11.453}, "sites": [["Ta", "48f", 0.4326, 0.125, 0.125], ["Cr", "16c", 0, 0, 0], ["Cr", "32e", 0.2038, 0.2038, 0.2038], ["C", "16d", 0.5, 0.5, 0.5]], "relaxed_in": "r²SCAN", "starting_structure": "a guess, made by putting other elements into a known structure and scaling its cell", "slab": {"atoms": 56, "thickness_A": 11.5, "surface_cell": {"a": 8.1, "b": 8.1, "gamma": 90.0}}}, "ground_state": {"method": "r²SCAN", "program": "dft", "energy_above_hull_meV_per_atom": 92, "magnetic_order": "none"}, "notes_on_the_results": {"notes": ["Another cut of this face gives 3.73 J/m², as the mean of its two sides.", "Another cut of this face gives 3.73 J/m²."]}, "run_times": {"this_property": ["The learned potential PET-OMat, first guess at the structure, which DFT may not use (28 atoms): 10 s on 4 vCPUs (AMD EPYC).", "The learned potential PET-OMat, screening and relaxations of candidate slabs, 4 runs: from 81 s (at most 112 atoms, 1 face) to 4.3 min (at most 112 atoms, 6 faces) on 16 vCPUs, summing to 12 min.", "r²SCAN relaxation in a fixed cell, 6 runs (cell with vacuum): from 35 s (56 atoms, 25 k-points, 6 steps) to 7.5 min (84 atoms, 20 k-points, 16 steps) on 16 vCPUs (AMD EPYC), summing to 16 min.", "r²SCAN single point, 9 runs: from 31 s (56 atoms, 49 k-points, cell with vacuum) to 2.8 min (84 atoms, 35 k-points, cell with vacuum) on 16 vCPUs, summing to 11 min.", "Together these used 10 vCPU-hours.", "These runs were for 6 cuts of its faces together."]}}